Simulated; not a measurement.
{"formula": "Rb7GdFe6O2(PO4)8", "space_group": "P-1", "property": "Mössbauer parameters", "of": {"nucleus": "155Gd"}, "method": {"name": "r²SCAN", "program": "dft", "known_error": "In our tests its isomer shifts missed 17 measured ones by 0.02 mm/s on average, of a range of 0.7."}, "notes": ["The parameters are for atoms at rest. Velocities are for the γ ray of 86.5 keV. They are calculated without the U, on the structure and in the magnetic order that r²SCAN+U gave. The coupling is eQVzz, for the ground level's tabulated quadrupole moment Q of +1270 mb (Stone, IAEA, INDC(NDS)-0833, 2021).", "The isomer shift is against a source in SmPd₃, from the density at the nucleus by a straight line that is fitted to the measured shifts of 17 sites. Thirteen of those sites are in closely related silicides, and none is in an oxide. In our tests on three metals, Vzz was 0.4 to 1.6 times the measured one.", "Spin–orbit coupling is left out, which can move the gradients at and beside Gd. In our tests it moved some heavy elements' by next to nothing, and Bi's in Bi₂Se₃ by over half.", "The gradients are those of the magnetic state, whose order, uneven filling of the orbitals or slight distortion can give a site a gradient or an asymmetry that the structure's symmetry forbids.", "Where the asymmetry is near 1, the signs and Vzz's axis say little.", "The remaining notes are on the crystal's structure and ground state.", "In our tests on oxides, the gap in r²SCAN with a U missed measured ones by 0.5 eV on average, and was about as often too wide as too narrow.", "r²SCAN+U can choose the wrong magnetic order, or give one to a crystal that really has none."], "caution": "The crystal's structure or ground state is in some doubt; see the notes after the results.", "structure": {"cell": {"a": 9.302, "b": 9.922, "c": 10.036, "alpha": 91.93, "beta": 94.23, "gamma": 115.96}, "sites": [["Rb", "1a", 0, 0, 0], ["Rb", "2i", 0.1271, 0.9767, 0.3752], ["Rb", "2i", 0.1827, 0.44, 0.9054], ["Rb", "2i", 0.4248, 0.7911, 0.6578], ["Gd", "1g", 0, 0.5, 0.5], ["Fe", "2i", 0.3359, 0.0935, 0.754], ["Fe", "2i", 0.3426, 0.422, 0.2776], ["Fe", "2i", 0.3448, 0.8933, 0.0325], ["P", "2i", 0.0593, 0.7576, 0.7795], ["P", "2i", 0.2902, 0.3326, 0.572], ["P", "2i", 0.3029, 0.7319, 0.3053], ["P", "2i", 0.4088, 0.2309, 0.0382], ["O", "2i", 0.0789, 0.6273, 0.7104], ["O", "2i", 0.1159, 0.2674, 0.2247], ["O", "2i", 0.126, 0.7837, 0.9286], ["O", "2i", 0.1504, 0.9021, 0.705], ["O", "2i", 0.1636, 0.392, 0.5536], ["O", "2i", 0.2046, 0.7099, 0.4255], ["O", "2i", 0.215, 0.1754, 0.6268], ["O", "2i", 0.2403, 0.8036, 0.1968], ["O", "2i", 0.2842, 0.5793, 0.2465], ["O", "2i", 0.3155, 0.2167, 0.8993], ["O", "2i", 0.3206, 0.0849, 0.1081], ["O", "2i", 0.3455, 0.3122, 0.4335], ["O", "2i", 0.4067, 0.3651, 0.1174], ["O", "2i", 0.414, 0.7331, 0.9712], ["O", "2i", 0.4327, 0.0075, 0.8764], ["O", "2i", 0.4297, 0.4415, 0.6695], ["O", "2i", 0.4816, 0.8366, 0.3546]], "relaxed_in": "r²SCAN+U (U = 2.5 eV on Fe)", "starting_structure": "a calculated one from the Materials Project"}, "values": {"sites": {"Gd": {"isomer_shift_mm_per_s": 0.54, "quadrupole_coupling_mm_per_s": -2.83, "Vzz_1e21_V_per_m2": -6.43, "asymmetry": 0.96, "Vzz_axis": "at 22° to its shortest bond (to O)"}}}, "ground_state": {"method": "r²SCAN+U", "program": "dft", "energy_above_hull_meV_per_atom": 0, "magnetic_order": "ferrimagnetic", "kind_of_order_is_decided_in_this_method": false}, "notes_on_the_results": {"notes": ["No hyperfine field is given, since in our tests at Eu and Gd its contact part was 3 to 8 times the whole measured field.", "The remaining notes are on the crystal's structure and ground state.", "The magnetic order is undecided, since the lowest states are too close to rank with confidence."]}, "run_times": {"this_property": ["r²SCAN single point, 2 runs (56 atoms, spin-polarised): 47 s (18 k-points) and 1.7 min (48 k-points) on 16 vCPUs (AMD EPYC).", "r²SCAN single point with electric field gradients (56 atoms, 48 k-points, spin-polarised): 9.4 min on 16 vCPUs (AMD EPYC).", "Together these used 3.2 vCPU-hours."]}}